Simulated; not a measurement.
{"formula": "K4P2S6·4H2O", "space_group": "P2_1/c", "property": "surface energy and band edges", "of": {"face": "(0 0 1)", "termination": "O (out of SO), with S (out of SO) at 0.15 Å and 2 H at 0.44 Å beneath it as cut"}, "method": {"name": "r²SCAN on a slab, with HSE06 for the band edges that are marked so", "program": "dft", "known_error": "In our tests on ten faces, ionisation energies were on average 0.4 eV off in HSE06 and 0.8 in r²SCAN, and up to 1.1 and 1.7 too low (MgO), and seven faces' affinities 0.3 and 0.4 eV off on average, and up to 0.9 and 1.2; the surface energy is untested."}, "notes": ["The band edges are the crystal's own, and leave out the face's states in the gap.", "The cut isn't flat, but goes round some atoms.", "The slab is bare and stoichiometric. A learned potential (PET-OMat) chose its cut and starting positions, from which r²SCAN relaxed it, with its middle held. A reconstruction may have been missed.", "The remaining notes are on the crystal's structure and ground state.", "The gap in r²SCAN is typically 20 to 30% too narrow, by our tests."], "caution": "Some of these results are doubtful; see the notes after them.", "values": {"surface_energy_J_per_m2": 0.27, "ionisation_energy_eV": 5.12, "electron_affinity_eV": 1.8, "ionisation_energy_hse06_eV": 5.57, "electron_affinity_hse06_eV": 1.52, "gap_at_face_eV": 3.16, "filled_surface_states_above_valence_top_eV": 0.16, "tensile_surface_stress_averaged_over_directions_N_per_m": 0.3, "outer_atoms_move_out_from_slab_middle_A": {"O": 0.09}}, "structure": {"cell": {"a": 7.919, "b": 11.332, "c": 11.64, "beta": 129.11}, "sites": [["K", "4e", -0.0002, 0.2255, 0.4003], ["K", "4e", 0.4806, 0.6514, 0.5303], ["H", "4e", 0.087, 0.004, 0.9153], ["H", "4e", 0.1351, 0.0128, 0.71], ["H", "4e", 0.2312, 0.0536, 0.0765], ["H", "4e", 0.3289, 0.5132, 0.2129], ["P", "4e", 0.3583, 0.5348, 0.8865], ["O", "4e", 0.2165, 0.0517, 0.9865], ["O", "4e", 0.2669, 0.5359, 0.26], ["S", "4e", 0.1603, 0.6236, 0.9109], ["S", "4e", 0.2108, 0.1105, 0.2563], ["S", "4e", 0.4869, 0.6445, 0.8225]], "relaxed_in": "r²SCAN", "starting_structure": "a calculated one from the Materials Project", "slab": {"atoms": 144, "thickness_A": 27.1, "surface_cell": {"a": 7.92, "b": 11.33, "gamma": 90.0}}}, "ground_state": {"method": "r²SCAN", "program": "dft", "energy_above_hull_meV_per_atom": 7, "magnetic_order": "none"}, "notes_on_the_results": {"notes": ["Relaxing moves H atoms by up to 4.1 Å, so the values are of a face that has rearranged, and may no longer end as it was cut.", "The cut breaks 6.7 K–S (3.34 to 3.44 Å) and 4.5 K–O (2.79 to 2.88 Å) bonds per nm², besides 4.5 H···S (2.29 to 2.30 Å) hydrogen bonds, for the two new faces together.", "Another cut of this face gives 0.27 J/m²."]}, "run_times": {"this_property": ["The learned potential PET-OMat, first guess at the structure, which DFT may not use (48 atoms): 12 s on 4 vCPUs (AMD EPYC).", "The learned potential PET-OMat, screening and relaxations of candidate slabs, 4 runs: from 3.3 min (at most 128 atoms, 1 face) to 14 min (at most 128 atoms, 9 faces) on 16 vCPUs (AMD EPYC), summing to 34 min.", "r²SCAN relaxation in a fixed cell, 8 runs (6 k-points, cell with vacuum): from 31 s (48 atoms, 8 steps) to 2.3 min (96 atoms, 16 steps) on 16 vCPUs, summing to 12 min.", "r²SCAN single point, 14 runs: from 9 s (48 atoms, 3×3×3 k-mesh) to 66 s (144 atoms, 6 k-points, cell with vacuum) on 16 vCPUs, summing to 7.1 min.", "r²SCAN single point (48 atoms, 4 k-points, cell with vacuum): 51 s on 4 vCPUs (Intel Xeon).", "r²SCAN single point with band energies, 5 runs: from 6 s (48 atoms, 12 k-points, bands at 1 k-point) to 2.7 min (144 atoms, 6 k-points, bands at 14 k-points, cell with vacuum) on 16 vCPUs, summing to 9.3 min.", "r²SCAN single point with band energies (48 atoms, 8 k-points, bands at 1 k-point): 30 s on 4 vCPUs (Intel Xeon).", "HSE06 single point with band energies (48 atoms, 8 k-points, bands at 2 k-points): 23 s on 32 vCPUs (AMD EPYC).", "HSE06 single point, 4 runs (cell with vacuum): from 30 s (48 atoms, 4 k-points) to 2.4 min (96 atoms, 4 k-points) on 16 vCPUs (AMD EPYC), summing to 6.5 min.", "Together these used 19 vCPU-hours.", "These runs were for 4 cuts of its faces together."]}}